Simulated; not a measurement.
{"formula": "Na2US3", "space_group": "C2/m", "property": "orbital make-up of the electronic states", "method": {"name": "r²SCAN, with Löwdin's projections of the states", "program": "our DFT code", "known_error": "In our tests on 61 crystals, our DFT code and VASP agreed within 0.05 eV on a centre and 1 point on a share nine times in ten, but another choice of orbitals often changes a share by 10 to 60% of itself, and typically moves a centre by 0.1 eV, or by 0.3 for an early metal's d and 0.7 for a metal's p."}, "notes": ["Our DFT code projects the states on free atoms' orbitals, made orthogonal by Löwdin's method, and our own script averages over energy, so counts and shares are approximate.", "A shell's centre is the mean energy of the middle 80% of its filled states, over all its element's atoms, and its marks are the means around their 10% and 90% points. Its count includes its share of the bonds, so a formally empty shell has one too.", "Energies are from the Fermi level, and states are counted down to −12 eV, or −17 for U 6d and S 3p. A shell may have gaps between its marks, so its centre is a mean and needn't be a level. Weight in a distant band can pull a mark far out, and the centre too.", "In reality the 5f states of U are much changed by spin–orbit coupling and by correlation, which are left out, so their figures are only a rough guide.", "Densities of states are of both spins, and are converged to about 5%, except beside narrow peaks and in dips. Those at the Fermi level are averaged over about 0.1 eV, so beside a steep edge they take in its tail.", "The rest of the states lies in shells that aren't named, such as most elements' outer s, or in no orbital, as between the atoms. Most metals' empty p shells aren't projected on, so their neighbours' counts and shares take in part of that weight.", "The d shell of U is wide enough to take in part of the neighbours' states, so its weight in the filled states and at the Fermi level can be too high.", "The remaining notes are on the crystal's structure and ground state.", "A partly filled 5f shell has several states in r²SCAN, and a calculation can end in one that is up to 0.1 eV per atom above the lowest, with another gap and another ranking of the magnetic orders.", "The ground state's moments on uranium are the spins alone, without the orbital moments that spin–orbit coupling brings. The real moments on uranium, and their order, may be quite different, or they may vanish.", "r²SCAN puts the filled 5f levels of uranium too high and the empty ones too low, which can close a gap, and then makes its magnetic order unreliable.", "The ground state's two gaps alone don't show whether spin–orbit coupling has inverted the bands.", "r²SCAN can give a metal moments that are too large, or that the real one lacks, and can choose the wrong order."], "caution": "The crystal's structure or ground state is in some doubt; see the notes after the results.", "values": {"filled_shells": {"U 6d": {"electrons_per_atom": 2.4, "centre_eV": null, "lower_mark_eV": null, "upper_mark_eV": -2.8}, "U 5f": {"electrons_per_atom": 2.9, "centre_eV": -1.21, "lower_mark_eV": -2.9, "upper_mark_eV": -0.3}, "S 3p": {"electrons_per_atom": 4.7, "centre_eV": -3.14, "lower_mark_eV": -4.3, "upper_mark_eV": -2.2}}, "states_at_the_fermi_level_per_eV_per_atom": 0.16, "mean_states_per_eV_per_atom_in_ranges_from_the_fermi_level": {"−1.5 to 0 eV": 0.22, "−0.3 to 0 eV": 0.19, "0 to 0.3 eV": 0.2, "0 to 1.5 eV": 0.75}, "shares_at_the_fermi_level_percent": {"U 5f": 81, "S 3p": 11, "U 6d": 5, "the rest": 3}, "states_at_the_fermi_level_per_eV_per_atom_of_its_element": {"U 6d": 0.051, "U 5f": 0.77, "S 3p": 0.033}}, "structure": {"cell": {"a": 6.991, "b": 12.101, "c": 6.979, "beta": 109.66}, "sites": [["Na", "2a", 0, 0, 0], ["Na", "2d", 0, 0.5, 0.5], ["Na", "4g", 0, 0.3401, 0], ["U", "4h", 0, 0.1673, 0.5], ["S", "4i", 0.2219, 0, 0.7308], ["S", "8j", 0.2449, 0.1779, 0.2708]], "relaxed_in": "r²SCAN", "starting_structure": "a calculated one from the Materials Project"}, "ground_state": {"method": "r²SCAN", "program": "our DFT code", "energy_above_hull_meV_per_atom": 0, "magnetic_order": "ferromagnetic", "kind_of_order_is_decided_in_this_method": false}, "notes_on_the_results": {"notes": ["Part of U 6d lies far down, among the s bands, which pull its lower mark down to −13.0 eV, and can pull its centre too, which comes out at −5.17 eV, so neither is given as a value.", "Within 1.5 eV of the Fermi level the density of states, per eV and atom and averaged over about 0.1 eV, is highest (2.56) at +1.40 eV. Unaveraged, it is under 0.002, as in a gap or a very light band, from about −2.08 to −0.93 eV.", "The remaining notes are on the crystal's structure and ground state.", "The magnetic order is undecided, since the lowest states are too close to rank with confidence.", "The ground state's bands, in r²SCAN, touch or overlap only slightly, and that functional can close a real gap."]}, "run_times": {"this_property": ["Our DFT code, r²SCAN single point with density of states (12 atoms, 6×6×6 k-mesh, 1,440-point k-mesh for the density of states, spin-polarised): 3.1 min on 16 vCPUs (Intel Xeon)."]}}